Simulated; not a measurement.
{"formula": "BaLa5Se6", "space_group": "C2/m", "property": "Bader charges", "method": {"name": "r²SCAN+rVV10, with Bader's analysis of the density", "program": "our DFT code", "known_error": "In our tests on over 100 crystals, our DFT code's and VASP's mean charges of an element differed by 0.01 e in the median, and by about 0.3 e at most, in perchlorates, where our DFT code's match a calculation with all the electrons."}, "notes": ["A Bader charge is not an oxidation state: in a salt it's usually smaller, and in an alloy it also counts how the atoms share the space.", "Our own script averages the atoms' charges, and gives any maximum of the density on a bond between two like atoms of a non-metal or metalloid to those atoms.", "Electrons between the atoms, as in an electride, count as an atom's unless the density has a maximum there."], "values": {"mean_charges_e": {"Ba": 1.24, "La": 1.57, "Se": -1.52}, "mean_basin_volumes_Å3": {"Ba": 26.1, "La": 23.9, "Se": 33.9}}, "structure": {"cell": {"a": 7.538, "b": 13.067, "c": 7.524, "beta": 109.57}, "sites": [["Ba", "2a", 0, 0, 0], ["La", "2d", 0, 0.5, 0.5], ["La", "4g", 0, 0.3329, 0], ["La", "4h", 0, 0.1625, 0.5], ["Se", "4i", 0.259, 0, 0.7474], ["Se", "8j", 0.2422, 0.3285, 0.7419]], "relaxed_in": "r²SCAN+rVV10", "starting_structure": "a calculated one from the Alexandria database"}, "ground_state": {"method": "r²SCAN+rVV10", "program": "our DFT code", "energy_above_hull_meV_per_atom": 28, "magnetic_order": "none"}, "run_times": {"this_property": ["Our DFT code, r²SCAN+rVV10 single point with Bader charges (12 atoms, 294 k-points): 17 s on 16 vCPUs (AMD EPYC)."]}}